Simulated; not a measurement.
{"formula": "La2Br5Cl", "space_group": "Pm", "property": "refractive index and optical absorption", "method": {"name": "r²SCAN+rVV10 by independent particles, moved to HSE06's gap, without excitons, local fields, phonons or spin–orbit coupling", "program": "dft", "known_error": "In our tests on 54 crystals with direct gaps over 1.2 eV, it missed the refractive index measured below the gap by 3% on average, while Abbe numbers were about a quarter too high, and absorption near the edge was often only half the measured."}, "notes": ["r²SCAN+rVV10 misplaces the f levels of La, so the transitions from or to them are unreliable.", "The onsets rest on HSE06's gap, which is too narrow in such halides, and leave out excitons, which lower a real edge and so take back part of that error. In our tests on five, that gap lay from 1.5 eV under the measured edge of absorption to 0.3 above it.", "The remaining notes are on the crystal's structure and ground state.", "The gap of a halide in r²SCAN+rVV10 is typically 25 to 35% too narrow, by our tests."], "caution": "Some of these results are doubtful; see the notes after them.", "values": {"refractive_index_at_long_wavelengths": 2.0, "electronic_permittivity": 4.01, "refractive_index_at_589_nm": 2.05, "refractive_index_at_589_nm_by_polarisation": {"at 31° from c": 2.03, "at 59° from a": 2.05, "along b": 2.08}, "birefringence_at_long_wavelengths": 0.053, "birefringence_at_589_nm": 0.058, "abbe_number": 28, "onset_of_direct_absorption_at_1_per_μm_eV": 4.83, "onset_above_band_gap_eV": 0.11, "onset_of_direct_absorption_at_10_per_μm_eV": 4.94, "direct_absorption_at_589_nm_per_μm": 0, "efficiency_of_an_ideal_solar_cell_0.5_μm_thick_by_direct_absorption_percent": 0.0}, "structure": {"cell": {"a": 7.79, "b": 4.481, "c": 7.859, "beta": 118.46}, "sites": [["La", "1a", 0, 0, 0], ["La", "1b", 0.3306, 0.5, 0.6677], ["Br", "1a", 0.044, 0, 0.428], ["Br", "1a", 0.3721, 0, 0.953], ["Br", "1a", 0.5893, 0, 0.63], ["Br", "1b", 0.2841, 0.5, 0.2523], ["Br", "1b", 0.7501, 0.5, 0.0384], ["Cl", "1b", 0.9864, 0.5, 0.7472]], "relaxed_in": "r²SCAN+rVV10", "starting_structure": "a calculated one from the Open Quantum Materials Database"}, "ground_state": {"method": "r²SCAN+rVV10", "program": "dft", "energy_above_hull_meV_per_atom": 4, "magnetic_order": "none"}, "notes_on_the_results": {"notes": ["Every transition is moved up by 1.05 eV, which makes the least direct gap 4.72 eV, as in HSE06. That is also its band gap.", "The transition across r²SCAN+rVV10's least direct gap, at Γ, is forbidden or nearly so: its Kane energy 2|p|²/m is under 0.01 eV. The first transition at that point whose mean Kane energy is 1 eV or more lies 2.27 eV higher.", "The polarisations' onsets lie close together: their spread, from where one reaches 1 per μm to where all do, is 0.05 eV.", "Up to 12 eV, the mean ε₂, smoothed by 0.1 eV, has a peak of 7.9 at 7.8 eV.", "Spin–orbit coupling, which is left out, narrows the least direct gap by 0.16 eV, and may move the onsets by as much."]}, "run_times": {"this_property": ["HSE06 single point with band energies (8 atoms, 30 k-points, bands at 7 k-points): 9 s on 16 vCPUs (AMD EPYC).", "r²SCAN+rVV10 single point with independent-particle optics (8 atoms, 80 k-points, 99 bands, k·p interpolation between the k-points): 32 s on 4 vCPUs (AMD EPYC).", "r²SCAN+rVV10 single point with independent-particle optics (8 atoms, 80 k-points, 1 k-point for the optics, 45 empty bands): 24 s on 4 vCPUs (AMD EPYC).", "Together these used 6.1 vCPU-minutes."]}}